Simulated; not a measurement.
{"material": "amorphous Tb₀.₇La₀.₃O₁.₅ on GaN", "family": "amorphous insulators on GaN and silicon carbide", "design": {"channel": "GaN", "host": "Tb", "guest": "La", "share": 0.3, "nitrogen": 0}, "what": "one periodic stack of amorphous Tb₀.₇La₀.₃O₁.₅ and GaN(0001), with two interfaces", "formula": "Ga120La12Tb28H18N120O69", "method": "Quenched from the melt with the learned potential PET-MAD, and partly relaxed in r²SCAN (our DFT code) with the channel's inner planes held. The barriers use this stack's line-up, HSE06 edges for the channel, and dielectric-dependent PBE0 edges for the vibrating glass. The channel is two mirrored halves, whose backs are capped with hydrogen and face each other across a gap.", "check_against_measurements": {"summary": "Barriers for holes were compared with 18 photoemission values from three groups, mostly of simple oxides on GaN. A change of insulator within one group's values was 0.63 eV off, against 1.03 eV for predicting no change, but among the metal oxides alone it was hardly better than predicting no change. Barriers for electrons failed the same check (1.6 eV off, no better than no change), and oxynitrides, the interface's own dipole and the other properties are unchecked.", "properties": {"barrier for holes": {"bar": "missed, with an error in a change of 0.63 eV, where 0.5 was allowed and predicting no change gives 1.03", "least_change_taken_as_resolved": "0.65 eV"}}, "failed": {"barrier for electrons": "an error in a change of 1.63 eV, against a bar of 0.50 and 1.60 for predicting no change"}}, "known_limit": "Against 12 measured cases on GaN and SiC, ten of this method's conduction edges were within about 0.8 eV, as often high as low. MgO's was about 3 eV too low, and that of an oxide of Al and Ti 1.5 eV too high. So a change in the barrier for electrons between insulators was no better than predicting none. Where our DFT code holds a lanthanide's 4f shell in the core, it uses pslibrary's PAW files with an added f projector. That projector was set by agreement with VASP, so a repeat in VASP isn't wholly independent.", "caveats": ["The learned potential treated Tb as Y. DFT has Tb with its 4f shell in the core, so the edges leave out any 4f levels.", "By our own rule, a cell is partly crystallised if its cations' strongest Bragg peak is over half a perfect crystal's. Glassy ones have 0.15 to 0.4 of it, and some lie between.", "The hybrid's gaps of these glasses can miss those of real films by about 2 eV either way. Silica's is 9.9 eV against a measured 8.9 (Afanas'ev and Stesmans, 2000), and MgO's barriers on GaN are 2.3 eV for holes and 0.1 for electrons, against a measured 1.2 and 2.8 (Supardan and colleagues, 2019)."], "quench_ps": 13.8, "partly_crystallised": false, "strongest_bragg_peak_of_the_cations": 0.286, "barriers_ev": {"electrons": 1.538, "holes": 0.657}, "r2scan_gap_at_one_k_point_ev": 2.419, "largest_force_left_ev_angstrom": 0.38, "structure_from_learned_potential": {"lattice_angstrom": [[9.567, 5.524, 0.0], [-9.567, 5.524, 0.0], [0.0, 0.0, 46.349]], "sites_fractional": [["Ga", 0.006, 0.5002, 0.6044], ["Ga", 0.1673, 0.8342, 0.6058], ["Ga", 0.0009, 0.0096, 0.6048], ["Ga", 0.1768, 0.341, 0.6089], ["Ga", 0.3385, 0.6749, 0.6036], ["Ga", 0.3298, 0.1595, 0.6048], ["Ga", 0.503, 0.5062, 0.6059], ["Ga", 0.6664, 0.8279, 0.6055], ["Ga", 0.5049, 0.0012, 0.6046], ["Ga", 0.6691, 0.3377, 0.5968], ["Ga", 0.8384, 0.6695, 0.6068], ["Ga", 0.8384, 0.172, 0.6058], ["N", 0.1678, 0.6695, 0.5909], ["N", 0.3357, 0.9971, 0.591], ["N", 0.1709, 0.1739, 0.5916], ["N", 0.3376, 0.505, 0.5917], ["N", 0.5082, 0.8385, 0.5902], ["N", 0.4987, 0.3338, 0.5924], ["N", 0.6717, 0.6646, 0.5912], ["N", 0.8299, 0.0012, 0.5917], ["N", 0.6712, 0.1712, 0.591], ["N", 0.8384, 0.5035, 0.5911], ["N", 0.0016, 0.8387, 0.5926], ["N", 0.0072, 0.3336, 0.5919], ["Ga", 0.1673, 0.6676, 0.5491], ["Ga", 0.3333, 0.999, 0.5492], ["Ga", 0.1667, 0.1683, 0.5496], ["Ga", 0.3329, 0.4999, 0.5496], ["Ga", 0.5015, 0.8338, 0.5488], ["Ga", 0.4975, 0.3336, 0.5487], ["Ga", 0.6674, 0.6666, 0.5494], ["Ga", 0.8323, 0.9996, 0.5496], ["Ga", 0.6674, 0.1649, 0.5483], ["Ga", 0.8363, 0.503, 0.5483], ["Ga", 0.0003, 0.8343, 0.5499], ["Ga", 0.0017, 0.3329, 0.5498], ["N", 0.0, 0.5, 0.5355], ["N", 0.1667, 0.8333, 0.5355], ["N", 0.0, 0.0, 0.5355], ["N", 0.1667, 0.3333, 0.5355], ["N", 0.3333, 0.6667, 0.5355], ["N", 0.3333, 0.1667, 0.5355], ["N", 0.5, 0.5, 0.5355], ["N", 0.6667, 0.8333, 0.5355], ["N", 0.5, 0.0, 0.5355], ["N", 0.6667, 0.3333, 0.5355], ["N", 0.8333, 0.6667, 0.5355], ["N", 0.8333, 0.1667, 0.5355], ["Ga", 0.0, 0.5, 0.4933], ["Ga", 0.1667, 0.8333, 0.4933], ["Ga", 0.0, 0.0, 0.4933], ["Ga", 0.1667, 0.3333, 0.4933], ["Ga", 0.3333, 0.6667, 0.4933], ["Ga", 0.3333, 0.1667, 0.4933], ["Ga", 0.5, 0.5, 0.4933], ["Ga", 0.6667, 0.8333, 0.4933], ["Ga", 0.5, 0.0, 0.4933], ["Ga", 0.6667, 0.3333, 0.4933], ["Ga", 0.8333, 0.6667, 0.4933], ["Ga", 0.8333, 0.1667, 0.4933], ["N", 0.1667, 0.6667, 0.4795], ["N", 0.3333, 1.0, 0.4795], ["N", 0.1667, 0.1667, 0.4795], ["N", 0.3333, 0.5, 0.4795], ["N", 0.5, 0.8333, 0.4795], ["N", 0.5, 0.3333, 0.4795], ["N", 0.6667, 0.6667, 0.4795], ["N", 0.8333, 1.0, 0.4795], ["N", 0.6667, 0.1667, 0.4795], ["N", 0.8333, 0.5, 0.4795], ["N", 0.0, 0.8333, 0.4795], ["N", 1.0, 0.3333, 0.4795], ["Ga", 0.1667, 0.6667, 0.4373], ["Ga", 0.3333, 1.0, 0.4373], ["Ga", 0.1667, 0.1667, 0.4373], ["Ga", 0.3333, 0.5, 0.4373], ["Ga", 0.5, 0.8333, 0.4373], ["Ga", 0.5, 0.3333, 0.4373], ["Ga", 0.6667, 0.6667, 0.4373], ["Ga", 0.8333, 1.0, 0.4373], ["Ga", 0.6667, 0.1667, 0.4373], ["Ga", 0.8333, 0.5, 0.4373], ["Ga", 0.0, 0.8333, 0.4373], ["Ga", 1.0, 0.3333, 0.4373], ["N", 0.0, 0.5, 0.4234], ["N", 0.1667, 0.8333, 0.4234], ["N", 0.0, 0.0, 0.4234], ["N", 0.1667, 0.3333, 0.4234], ["N", 0.3333, 0.6667, 0.4234], ["N", 0.3333, 0.1667, 0.4234], ["N", 0.5, 0.5, 0.4234], ["N", 0.6667, 0.8333, 0.4234], ["N", 0.5, 0.0, 0.4234], ["N", 0.6667, 0.3333, 0.4234], ["N", 0.8333, 0.6667, 0.4234], ["N", 0.8333, 0.1667, 0.4234], ["Ga", 0.0, 0.5, 0.3812], ["Ga", 0.1667, 0.8333, 0.3812], ["Ga", 0.0, 0.0, 0.3812], ["Ga", 0.1667, 0.3333, 0.3812], ["Ga", 0.3333, 0.6667, 0.3812], ["Ga", 0.3333, 0.1667, 0.3812], ["Ga", 0.5, 0.5, 0.3812], ["Ga", 0.6667, 0.8333, 0.3812], ["Ga", 0.5, 0.0, 0.3812], ["Ga", 0.6667, 0.3333, 0.3812], ["Ga", 0.8333, 0.6667, 0.3812], ["Ga", 0.8333, 0.1667, 0.3812], ["N", 0.1667, 0.6667, 0.3674], ["N", 0.3333, 1.0, 0.3674], ["N", 0.1667, 0.1667, 0.3674], ["N", 0.3333, 0.5, 0.3674], ["N", 0.5, 0.8333, 0.3674], ["N", 0.5, 0.3333, 0.3674], ["N", 0.6667, 0.6667, 0.3674], ["N", 0.8333, 1.0, 0.3674], ["N", 0.6667, 0.1667, 0.3674], ["N", 0.8333, 0.5, 0.3674], ["N", 0.0, 0.8333, 0.3674], ["N", 1.0, 0.3333, 0.3674], ["H", 0.3333, 1.0, 0.3454], ["H", 0.1667, 0.1667, 0.3454], ["H", 0.3333, 0.5, 0.3454], ["H", 0.5, 0.8333, 0.3454], ["H", 0.6667, 0.6667, 0.3454], ["H", 0.6667, 0.1667, 0.3454], ["H", 0.8333, 0.5, 0.3454], ["H", 0.0, 0.8333, 0.3454], ["H", 1.0, 0.3333, 0.3454], ["Ga", 0.004, 0.5108, 0.998], ["Ga", 0.1621, 0.8335, 0.0001], ["Ga", 0.9993, 0.9972, 0.9998], ["Ga", 0.158, 0.3281, 0.0124], ["Ga", 0.3352, 0.6598, 0.0003], ["Ga", 0.3349, 0.1736, 0.0007], ["Ga", 0.5087, 0.5004, 0.0017], ["Ga", 0.6701, 0.8397, 0.9991], ["Ga", 0.4866, 0.9904, 0.0012], ["Ga", 0.6712, 0.3277, 0.9976], ["Ga", 0.8292, 0.6676, 0.9984], ["Ga", 0.8266, 0.1592, 0.9996], ["N", 0.1718, 0.6692, 0.0135], ["N", 0.3262, 0.0028, 0.0144], ["N", 0.1648, 0.164, 0.0156], ["N", 0.3329, 0.4928, 0.0148], ["N", 0.498, 0.8285, 0.0139], ["N", 0.5071, 0.3327, 0.014], ["N", 0.666, 0.6715, 0.0143], ["N", 0.8365, 0.0015, 0.0145], ["N", 0.6601, 0.1585, 0.0135], ["N", 0.8326, 0.4994, 0.0124], ["N", 0.9957, 0.8304, 0.0142], ["N", 0.993, 0.3349, 0.0133], ["Ga", 0.1672, 0.6672, 0.0557], ["Ga", 0.3323, 0.9999, 0.0562], ["Ga", 0.1665, 0.1625, 0.0578], ["Ga", 0.3368, 0.5025, 0.0575], ["Ga", 0.5008, 0.8331, 0.0559], ["Ga", 0.5019, 0.333, 0.056], ["Ga", 0.6681, 0.6685, 0.0559], ["Ga", 0.8336, 0.9998, 0.056], ["Ga", 0.6653, 0.166, 0.0556], ["Ga", 0.8325, 0.5002, 0.0549], ["Ga", 0.9989, 0.8321, 0.0558], ["Ga", 0.9946, 0.3337, 0.057], ["N", 0.0, 0.5, 0.0698], ["N", 0.1667, 0.8333, 0.0698], ["N", 0.0, 0.0, 0.0698], ["N", 0.1667, 0.3333, 0.0698], ["N", 0.3333, 0.6667, 0.0698], ["N", 0.3333, 0.1667, 0.0698], ["N", 0.5, 0.5, 0.0698], ["N", 0.6667, 0.8333, 0.0698], ["N", 0.5, 0.0, 0.0698], ["N", 0.6667, 0.3333, 0.0698], ["N", 0.8333, 0.6667, 0.0698], ["N", 0.8333, 0.1667, 0.0698], ["Ga", 0.0, 0.5, 0.1121], ["Ga", 0.1667, 0.8333, 0.1121], ["Ga", 0.0, 0.0, 0.1121], ["Ga", 0.1667, 0.3333, 0.1121], ["Ga", 0.3333, 0.6667, 0.1121], ["Ga", 0.3333, 0.1667, 0.1121], ["Ga", 0.5, 0.5, 0.1121], ["Ga", 0.6667, 0.8333, 0.1121], ["Ga", 0.5, 0.0, 0.1121], ["Ga", 0.6667, 0.3333, 0.1121], ["Ga", 0.8333, 0.6667, 0.1121], ["Ga", 0.8333, 0.1667, 0.1121], ["N", 0.1667, 0.6667, 0.1259], ["N", 0.3333, 1.0, 0.1259], ["N", 0.1667, 0.1667, 0.1259], ["N", 0.3333, 0.5, 0.1259], ["N", 0.5, 0.8333, 0.1259], ["N", 0.5, 0.3333, 0.1259], ["N", 0.6667, 0.6667, 0.1259], ["N", 0.8333, 1.0, 0.1259], ["N", 0.6667, 0.1667, 0.1259], ["N", 0.8333, 0.5, 0.1259], ["N", 0.0, 0.8333, 0.1259], ["N", 1.0, 0.3333, 0.1259], ["Ga", 0.1667, 0.6667, 0.1681], ["Ga", 0.3333, 1.0, 0.1681], ["Ga", 0.1667, 0.1667, 0.1681], ["Ga", 0.3333, 0.5, 0.1681], ["Ga", 0.5, 0.8333, 0.1681], ["Ga", 0.5, 0.3333, 0.1681], ["Ga", 0.6667, 0.6667, 0.1681], ["Ga", 0.8333, 1.0, 0.1681], ["Ga", 0.6667, 0.1667, 0.1681], ["Ga", 0.8333, 0.5, 0.1681], ["Ga", 0.0, 0.8333, 0.1681], ["Ga", 1.0, 0.3333, 0.1681], ["N", 0.0, 0.5, 0.1819], ["N", 0.1667, 0.8333, 0.1819], ["N", 0.0, 0.0, 0.1819], ["N", 0.1667, 0.3333, 0.1819], ["N", 0.3333, 0.6667, 0.1819], ["N", 0.3333, 0.1667, 0.1819], ["N", 0.5, 0.5, 0.1819], ["N", 0.6667, 0.8333, 0.1819], ["N", 0.5, 0.0, 0.1819], ["N", 0.6667, 0.3333, 0.1819], ["N", 0.8333, 0.6667, 0.1819], ["N", 0.8333, 0.1667, 0.1819], ["Ga", 0.0, 0.5, 0.2241], ["Ga", 0.1667, 0.8333, 0.2241], ["Ga", 0.0, 0.0, 0.2241], ["Ga", 0.1667, 0.3333, 0.2241], ["Ga", 0.3333, 0.6667, 0.2241], ["Ga", 0.3333, 0.1667, 0.2241], ["Ga", 0.5, 0.5, 0.2241], ["Ga", 0.6667, 0.8333, 0.2241], ["Ga", 0.5, 0.0, 0.2241], ["Ga", 0.6667, 0.3333, 0.2241], ["Ga", 0.8333, 0.6667, 0.2241], ["Ga", 0.8333, 0.1667, 0.2241], ["N", 0.1667, 0.6667, 0.238], ["N", 0.3333, 1.0, 0.238], ["N", 0.1667, 0.1667, 0.238], ["N", 0.3333, 0.5, 0.238], ["N", 0.5, 0.8333, 0.238], ["N", 0.5, 0.3333, 0.238], ["N", 0.6667, 0.6667, 0.238], ["N", 0.8333, 1.0, 0.238], ["N", 0.6667, 0.1667, 0.238], ["N", 0.8333, 0.5, 0.238], ["N", 0.0, 0.8333, 0.238], ["N", 1.0, 0.3333, 0.238], ["H", 0.3333, 1.0, 0.26], ["H", 0.1667, 0.1667, 0.26], ["H", 0.3333, 0.5, 0.26], ["H", 0.5, 0.8333, 0.26], ["H", 0.6667, 0.6667, 0.26], ["H", 0.6667, 0.1667, 0.26], ["H", 0.8333, 0.5, 0.26], ["H", 0.0, 0.8333, 0.26], ["H", 1.0, 0.3333, 0.26], ["O", 0.0229, 0.5323, 0.9586], ["O", 0.6675, 0.5204, 0.9075], ["Tb", 0.9398, 0.9078, 0.8598], ["La", 0.1506, 0.62, 0.7405], ["Tb", 0.8021, 0.9787, 0.6685], ["Tb", 0.3194, 0.0465, 0.7341], ["O", 0.4531, 0.1339, 0.9102], ["O", 0.3107, 0.1332, 0.6437], ["La", 0.2065, 0.0149, 0.9318], ["La", 0.2045, 0.2773, 0.8757], ["Tb", 0.6577, 0.1891, 0.6729], ["O", 0.9083, 0.4365, 0.7016], ["O", 0.3276, 0.2131, 0.9617], ["O", 0.9426, 0.4828, 0.83], ["O", 0.5028, 0.5097, 0.6459], ["O", 0.8052, 0.827, 0.9048], ["O", 0.4405, 0.3546, 0.8476], ["O", 0.1288, 0.8405, 0.7061], ["O", 0.4841, 0.8453, 0.912], ["Tb", 0.3464, 0.8465, 0.8006], ["Tb", 0.6508, 0.1833, 0.7976], ["O", 0.8959, 0.8786, 0.6924], ["O", 0.8328, 0.184, 0.6459], ["La", 0.6843, 0.389, 0.7356], ["La", 0.5645, 0.8884, 0.8619], ["La", 0.9032, 0.2004, 0.7438], ["O", 0.5236, 0.0211, 0.6438], ["O", 0.43, 0.9487, 0.9633], ["O", 0.0056, 0.4207, 0.7632], ["O", 0.4454, 0.2671, 0.7462], ["O", 0.8176, 0.1529, 0.9603], ["O", 0.5085, 0.6568, 0.8561], ["Tb", 0.8455, 0.2877, 0.8637], ["Tb", 0.27, 0.3887, 0.9495], ["La", 0.4128, 0.5288, 0.8075], ["O", 0.2048, 0.3751, 0.6491], ["O", 0.7347, 0.9117, 0.7509], ["O", 0.9531, 0.9018, 0.8074], ["Tb", 0.9599, 0.8349, 0.7353], ["La", 0.9088, 0.6585, 0.9205], ["O", 0.503, 0.4939, 0.9624], ["O", 0.8041, 0.67, 0.96], ["O", 0.3725, 0.3995, 0.9111], ["O", 0.6435, 0.6728, 0.7901], ["O", 0.6707, 0.1678, 0.7507], ["Tb", 0.3464, 0.8624, 0.67], ["Tb", 0.896, 0.0352, 0.929], ["O", 0.8449, 0.6771, 0.8532], ["O", 0.029, 0.0203, 0.9611], ["Tb", 0.5292, 0.3403, 0.9328], ["O", 0.3287, 0.6125, 0.9608], ["O", 0.8524, 0.1724, 0.7976], ["O", 0.0086, 0.4923, 0.6434], ["Tb", 0.5718, 0.9566, 0.7302], ["Tb", 0.5827, 0.6719, 0.7406], ["O", 0.6227, 0.364, 0.6807], ["Tb", 0.3651, 0.5814, 0.674], ["O", 0.4711, 0.0413, 0.7006], ["O", 0.242, 0.6104, 0.8117], ["O", 0.2089, 0.6356, 0.6909], ["Tb", 0.4102, 0.3103, 0.6719], ["Tb", 0.2791, 0.7556, 0.9381], ["Tb", 0.6905, 0.6378, 0.6745], ["O", 0.1276, 0.0374, 0.753], ["La", 0.5964, 0.6918, 0.9303], ["O", 0.789, 0.9643, 0.8474], ["O", 0.3731, 0.5462, 0.7584], ["O", 0.0687, 0.0544, 0.8998], ["Tb", 0.2848, 0.3296, 0.7382], ["Tb", 0.053, 0.3821, 0.8056], ["O", 0.17, 0.0789, 0.8472], ["O", 0.0074, 0.6991, 0.7629], ["O", 0.2547, 0.1563, 0.701], ["O", 0.9208, 0.461, 0.8945], ["Tb", 0.1188, 0.9899, 0.6711], ["O", 0.6333, 0.1763, 0.8461], ["O", 0.1432, 0.8243, 0.9607], ["O", 0.1476, 0.7628, 0.9027], ["O", 0.4484, 0.4822, 0.7048], ["O", 0.1595, 0.8303, 0.6463], ["O", 0.2017, 0.2993, 0.7919], ["O", 0.7796, 0.1447, 0.9024], ["Tb", 0.9151, 0.3446, 0.9337], ["O", 0.3653, 0.7181, 0.6416], ["O", 0.3581, 0.8635, 0.7519], ["O", 0.5628, 0.9277, 0.8065], ["O", 0.5327, 0.774, 0.702], ["La", 0.399, 0.11, 0.8547], ["O", 0.0774, 0.365, 0.8554], ["Tb", 0.0032, 0.6297, 0.6743], ["Tb", 0.5962, 0.0595, 0.9329], ["La", 0.8566, 0.6176, 0.8028], ["O", 0.7023, 0.3986, 0.7863], ["O", 0.7459, 0.6311, 0.7233], ["Tb", 0.1667, 0.0833, 0.7993], ["O", 0.1041, 0.3182, 0.7147], ["O", 0.6856, 0.8747, 0.9599], ["O", 0.6737, 0.7968, 0.6447], ["O", 0.994, 0.043, 0.6435], ["O", 0.3304, 0.8584, 0.8489], ["O", 0.3627, 0.0583, 0.8025], ["O", 0.6762, 0.3013, 0.9574], ["La", 0.1313, 0.6235, 0.8604], ["Tb", 0.6193, 0.5457, 0.8644], ["O", 0.766, 0.1072, 0.7005], ["Tb", 0.0153, 0.3425, 0.6738], ["Tb", 0.7625, 0.9199, 0.7993], ["O", 0.0774, 0.2926, 0.9255], ["O", 0.8474, 0.6492, 0.6465]]}, "structure_after_r2scan": {"lattice_angstrom": [[9.567, 5.524, 0.0], [-9.567, 5.524, 0.0], [0.0, 0.0, 46.349]], "sites_fractional": [["Ga", 0.0052, 0.5007, 0.6046], ["Ga", 0.1672, 0.8337, 0.6064], ["Ga", 0.9988, 0.0099, 0.6049], ["Ga", 0.1749, 0.3405, 0.6086], ["Ga", 0.3369, 0.6749, 0.6044], ["Ga", 0.3287, 0.1593, 0.6048], ["Ga", 0.5005, 0.5055, 0.6062], ["Ga", 0.6639, 0.826, 0.6054], ["Ga", 0.503, 0.0005, 0.6056], ["Ga", 0.6681, 0.3377, 0.5973], ["Ga", 0.8372, 0.6688, 0.6063], ["Ga", 0.8357, 0.1709, 0.6055], ["N", 0.1671, 0.6697, 0.5909], ["N", 0.3348, 0.9969, 0.5911], ["N", 0.1694, 0.1734, 0.5915], ["N", 0.3358, 0.5055, 0.5917], ["N", 0.5061, 0.8381, 0.5905], ["N", 0.4975, 0.3338, 0.5922], ["N", 0.6698, 0.6633, 0.591], ["N", 0.8276, 0.0001, 0.5915], ["N", 0.6687, 0.1703, 0.5909], ["N", 0.8379, 0.503, 0.5909], ["N", 0.0017, 0.8395, 0.5927], ["N", 0.0053, 0.3332, 0.5919], ["Ga", 0.1673, 0.6679, 0.5494], ["Ga", 0.3332, 0.9987, 0.5496], ["Ga", 0.1665, 0.1684, 0.5498], ["Ga", 0.3327, 0.5002, 0.5499], ["Ga", 0.5011, 0.8339, 0.5492], ["Ga", 0.4973, 0.3336, 0.549], ["Ga", 0.6671, 0.6663, 0.5495], ["Ga", 0.832, 0.9995, 0.5497], ["Ga", 0.6669, 0.1648, 0.5486], ["Ga", 0.8362, 0.5027, 0.5485], ["Ga", 0.0007, 0.8346, 0.5502], ["Ga", 0.0017, 0.333, 0.55], ["N", 0.0, 0.5, 0.5355], ["N", 0.1667, 0.8333, 0.5355], ["N", 0.0, 0.0, 0.5355], ["N", 0.1667, 0.3333, 0.5355], ["N", 0.3333, 0.6667, 0.5355], ["N", 0.3333, 0.1667, 0.5355], ["N", 0.5, 0.5, 0.5355], ["N", 0.6667, 0.8333, 0.5355], ["N", 0.5, 0.0, 0.5355], ["N", 0.6667, 0.3333, 0.5355], ["N", 0.8333, 0.6667, 0.5355], ["N", 0.8333, 0.1667, 0.5355], ["Ga", 0.0, 0.5, 0.4933], ["Ga", 0.1667, 0.8333, 0.4933], ["Ga", 0.0, 0.0, 0.4933], ["Ga", 0.1667, 0.3333, 0.4933], ["Ga", 0.3333, 0.6667, 0.4933], ["Ga", 0.3333, 0.1667, 0.4933], ["Ga", 0.5, 0.5, 0.4933], ["Ga", 0.6667, 0.8333, 0.4933], ["Ga", 0.5, 0.0, 0.4933], ["Ga", 0.6667, 0.3333, 0.4933], ["Ga", 0.8333, 0.6667, 0.4933], ["Ga", 0.8333, 0.1667, 0.4933], ["N", 0.1667, 0.6667, 0.4795], ["N", 0.3333, 1.0, 0.4795], ["N", 0.1667, 0.1667, 0.4795], ["N", 0.3333, 0.5, 0.4795], ["N", 0.5, 0.8333, 0.4795], ["N", 0.5, 0.3333, 0.4795], ["N", 0.6667, 0.6667, 0.4795], ["N", 0.8333, 1.0, 0.4795], ["N", 0.6667, 0.1667, 0.4795], ["N", 0.8333, 0.5, 0.4795], ["N", 0.0, 0.8333, 0.4795], ["N", 1.0, 0.3333, 0.4795], ["Ga", 0.1667, 0.6667, 0.4373], ["Ga", 0.3333, 1.0, 0.4373], ["Ga", 0.1667, 0.1667, 0.4373], ["Ga", 0.3333, 0.5, 0.4373], ["Ga", 0.5, 0.8333, 0.4373], ["Ga", 0.5, 0.3333, 0.4373], ["Ga", 0.6667, 0.6667, 0.4373], ["Ga", 0.8333, 1.0, 0.4373], ["Ga", 0.6667, 0.1667, 0.4373], ["Ga", 0.8333, 0.5, 0.4373], ["Ga", 0.0, 0.8333, 0.4373], ["Ga", 1.0, 0.3333, 0.4373], ["N", 0.0, 0.5, 0.4234], ["N", 0.1667, 0.8333, 0.4234], ["N", 0.0, 0.0, 0.4234], ["N", 0.1667, 0.3333, 0.4234], ["N", 0.3333, 0.6667, 0.4234], ["N", 0.3333, 0.1667, 0.4234], ["N", 0.5, 0.5, 0.4234], ["N", 0.6667, 0.8333, 0.4234], ["N", 0.5, 0.0, 0.4234], ["N", 0.6667, 0.3333, 0.4234], ["N", 0.8333, 0.6667, 0.4234], ["N", 0.8333, 0.1667, 0.4234], ["Ga", 0.0, 0.5, 0.3812], ["Ga", 0.1667, 0.8333, 0.3812], ["Ga", 0.0, 0.0, 0.3812], ["Ga", 0.1667, 0.3333, 0.3812], ["Ga", 0.3333, 0.6667, 0.3812], ["Ga", 0.3333, 0.1667, 0.3812], ["Ga", 0.5, 0.5, 0.3812], ["Ga", 0.6667, 0.8333, 0.3812], ["Ga", 0.5, 0.0, 0.3812], ["Ga", 0.6667, 0.3333, 0.3812], ["Ga", 0.8333, 0.6667, 0.3812], ["Ga", 0.8333, 0.1667, 0.3812], ["N", 0.1667, 0.6667, 0.3674], ["N", 0.3333, 1.0, 0.3674], ["N", 0.1667, 0.1667, 0.3674], ["N", 0.3333, 0.5, 0.3674], ["N", 0.5, 0.8333, 0.3674], ["N", 0.5, 0.3333, 0.3674], ["N", 0.6667, 0.6667, 0.3674], ["N", 0.8333, 1.0, 0.3674], ["N", 0.6667, 0.1667, 0.3674], ["N", 0.8333, 0.5, 0.3674], ["N", 0.0, 0.8333, 0.3674], ["N", 1.0, 0.3333, 0.3674], ["H", 0.3333, 1.0, 0.3454], ["H", 0.1667, 0.1667, 0.3454], ["H", 0.3333, 0.5, 0.3454], ["H", 0.5, 0.8333, 0.3454], ["H", 0.6667, 0.6667, 0.3454], ["H", 0.6667, 0.1667, 0.3454], ["H", 0.8333, 0.5, 0.3454], ["H", 0.0, 0.8333, 0.3454], ["H", 1.0, 0.3333, 0.3454], ["Ga", 0.0059, 0.5096, 0.9978], ["Ga", 0.1616, 0.8334, 0.9995], ["Ga", 0.9989, 0.9973, 0.9998], ["Ga", 0.1588, 0.3278, 0.013], ["Ga", 0.3362, 0.6595, 0.9998], ["Ga", 0.3348, 0.1731, 0.0005], ["Ga", 0.5083, 0.5006, 0.0008], ["Ga", 0.6702, 0.8371, 0.9984], ["Ga", 0.4856, 0.9881, 0.001], ["Ga", 0.6708, 0.3271, 0.9973], ["Ga", 0.8293, 0.6644, 0.9981], ["Ga", 0.8248, 0.1576, 0.9995], ["N", 0.1728, 0.6697, 0.0134], ["N", 0.326, 0.0024, 0.0142], ["N", 0.1651, 0.1635, 0.0158], ["N", 0.3335, 0.4931, 0.015], ["N", 0.4993, 0.8275, 0.0139], ["N", 0.5074, 0.3331, 0.0137], ["N", 0.6668, 0.67, 0.0141], ["N", 0.8353, 0.0001, 0.0143], ["N", 0.6584, 0.1574, 0.0135], ["N", 0.8342, 0.4973, 0.0124], ["N", 0.9949, 0.8296, 0.0139], ["N", 0.993, 0.3333, 0.0134], ["Ga", 0.1676, 0.6677, 0.0554], ["Ga", 0.3321, 0.9999, 0.0559], ["Ga", 0.1665, 0.1621, 0.0577], ["Ga", 0.3372, 0.5031, 0.0574], ["Ga", 0.501, 0.833, 0.0557], ["Ga", 0.502, 0.3333, 0.0556], ["Ga", 0.6681, 0.6685, 0.0556], ["Ga", 0.8332, 0.9994, 0.0558], ["Ga", 0.6647, 0.1658, 0.0554], ["Ga", 0.8326, 0.4998, 0.0547], ["Ga", 0.9987, 0.832, 0.0555], ["Ga", 0.9942, 0.3336, 0.0568], ["N", 0.0, 0.5, 0.0698], ["N", 0.1667, 0.8333, 0.0698], ["N", 0.0, 0.0, 0.0698], ["N", 0.1667, 0.3333, 0.0698], ["N", 0.3333, 0.6667, 0.0698], ["N", 0.3333, 0.1667, 0.0698], ["N", 0.5, 0.5, 0.0698], ["N", 0.6667, 0.8333, 0.0698], ["N", 0.5, 0.0, 0.0698], ["N", 0.6667, 0.3333, 0.0698], ["N", 0.8333, 0.6667, 0.0698], ["N", 0.8333, 0.1667, 0.0698], ["Ga", 0.0, 0.5, 0.1121], ["Ga", 0.1667, 0.8333, 0.1121], ["Ga", 0.0, 0.0, 0.1121], ["Ga", 0.1667, 0.3333, 0.1121], ["Ga", 0.3333, 0.6667, 0.1121], ["Ga", 0.3333, 0.1667, 0.1121], ["Ga", 0.5, 0.5, 0.1121], ["Ga", 0.6667, 0.8333, 0.1121], ["Ga", 0.5, 0.0, 0.1121], ["Ga", 0.6667, 0.3333, 0.1121], ["Ga", 0.8333, 0.6667, 0.1121], ["Ga", 0.8333, 0.1667, 0.1121], ["N", 0.1667, 0.6667, 0.1259], ["N", 0.3333, 1.0, 0.1259], ["N", 0.1667, 0.1667, 0.1259], ["N", 0.3333, 0.5, 0.1259], ["N", 0.5, 0.8333, 0.1259], ["N", 0.5, 0.3333, 0.1259], ["N", 0.6667, 0.6667, 0.1259], ["N", 0.8333, 1.0, 0.1259], ["N", 0.6667, 0.1667, 0.1259], ["N", 0.8333, 0.5, 0.1259], ["N", 0.0, 0.8333, 0.1259], ["N", 1.0, 0.3333, 0.1259], ["Ga", 0.1667, 0.6667, 0.1681], ["Ga", 0.3333, 1.0, 0.1681], ["Ga", 0.1667, 0.1667, 0.1681], ["Ga", 0.3333, 0.5, 0.1681], ["Ga", 0.5, 0.8333, 0.1681], ["Ga", 0.5, 0.3333, 0.1681], ["Ga", 0.6667, 0.6667, 0.1681], ["Ga", 0.8333, 1.0, 0.1681], ["Ga", 0.6667, 0.1667, 0.1681], ["Ga", 0.8333, 0.5, 0.1681], ["Ga", 0.0, 0.8333, 0.1681], ["Ga", 1.0, 0.3333, 0.1681], ["N", 0.0, 0.5, 0.1819], ["N", 0.1667, 0.8333, 0.1819], ["N", 0.0, 0.0, 0.1819], ["N", 0.1667, 0.3333, 0.1819], ["N", 0.3333, 0.6667, 0.1819], ["N", 0.3333, 0.1667, 0.1819], ["N", 0.5, 0.5, 0.1819], ["N", 0.6667, 0.8333, 0.1819], ["N", 0.5, 0.0, 0.1819], ["N", 0.6667, 0.3333, 0.1819], ["N", 0.8333, 0.6667, 0.1819], ["N", 0.8333, 0.1667, 0.1819], ["Ga", 0.0, 0.5, 0.2241], ["Ga", 0.1667, 0.8333, 0.2241], ["Ga", 0.0, 0.0, 0.2241], ["Ga", 0.1667, 0.3333, 0.2241], ["Ga", 0.3333, 0.6667, 0.2241], ["Ga", 0.3333, 0.1667, 0.2241], ["Ga", 0.5, 0.5, 0.2241], ["Ga", 0.6667, 0.8333, 0.2241], ["Ga", 0.5, 0.0, 0.2241], ["Ga", 0.6667, 0.3333, 0.2241], ["Ga", 0.8333, 0.6667, 0.2241], ["Ga", 0.8333, 0.1667, 0.2241], ["N", 0.1667, 0.6667, 0.238], ["N", 0.3333, 1.0, 0.238], ["N", 0.1667, 0.1667, 0.238], ["N", 0.3333, 0.5, 0.238], ["N", 0.5, 0.8333, 0.238], ["N", 0.5, 0.3333, 0.238], ["N", 0.6667, 0.6667, 0.238], ["N", 0.8333, 1.0, 0.238], ["N", 0.6667, 0.1667, 0.238], ["N", 0.8333, 0.5, 0.238], ["N", 0.0, 0.8333, 0.238], ["N", 1.0, 0.3333, 0.238], ["H", 0.3333, 1.0, 0.26], ["H", 0.1667, 0.1667, 0.26], ["H", 0.3333, 0.5, 0.26], ["H", 0.5, 0.8333, 0.26], ["H", 0.6667, 0.6667, 0.26], ["H", 0.6667, 0.1667, 0.26], ["H", 0.8333, 0.5, 0.26], ["H", 0.0, 0.8333, 0.26], ["H", 1.0, 0.3333, 0.26], ["O", 0.0334, 0.5277, 0.9585], ["O", 0.6538, 0.5214, 0.9049], ["Tb", 0.9373, 0.9149, 0.8603], ["La", 0.1575, 0.6213, 0.7425], ["Tb", 0.7916, 0.9743, 0.6682], ["Tb", 0.3046, 0.0427, 0.7355], ["O", 0.4433, 0.1323, 0.9102], ["O", 0.3069, 0.1335, 0.6433], ["La", 0.202, 0.0149, 0.9312], ["La", 0.1991, 0.2827, 0.8758], ["Tb", 0.6572, 0.196, 0.6736], ["O", 0.8869, 0.4198, 0.6986], ["O", 0.3249, 0.2114, 0.9617], ["O", 0.885, 0.4197, 0.8257], ["O", 0.4942, 0.5073, 0.6457], ["O", 0.8004, 0.8213, 0.9038], ["O", 0.4426, 0.3567, 0.8482], ["O", 0.1258, 0.8465, 0.7064], ["O", 0.4751, 0.8391, 0.9114], ["Tb", 0.3362, 0.8507, 0.8006], ["Tb", 0.7093, 0.244, 0.799], ["O", 0.8856, 0.8683, 0.6902], ["O", 0.8252, 0.1817, 0.6453], ["La", 0.6739, 0.3859, 0.7339], ["La", 0.5583, 0.8909, 0.861], ["La", 0.9074, 0.2013, 0.7427], ["O", 0.5205, 0.022, 0.6446], ["O", 0.4238, 0.9374, 0.9637], ["O", 0.9904, 0.4208, 0.7638], ["O", 0.4379, 0.2657, 0.7446], ["O", 0.8089, 0.1483, 0.9605], ["O", 0.5344, 0.6658, 0.8551], ["Tb", 0.8392, 0.2602, 0.8633], ["Tb", 0.2554, 0.3796, 0.9507], ["La", 0.4166, 0.5552, 0.8073], ["O", 0.2008, 0.3725, 0.6486], ["O", 0.7364, 0.912, 0.7499], ["O", 0.9387, 0.8949, 0.8091], ["Tb", 0.9509, 0.8406, 0.7341], ["La", 0.8955, 0.6576, 0.9182], ["O", 0.4974, 0.4932, 0.9618], ["O", 0.7994, 0.6485, 0.96], ["O", 0.3588, 0.3974, 0.9123], ["O", 0.6456, 0.6745, 0.7897], ["O", 0.6774, 0.1771, 0.7534], ["Tb", 0.3467, 0.8627, 0.6726], ["Tb", 0.8848, 0.0296, 0.929], ["O", 0.8868, 0.6819, 0.8544], ["O", 0.0272, 0.0251, 0.9613], ["Tb", 0.5247, 0.3431, 0.9324], ["O", 0.3296, 0.6098, 0.9608], ["O", 0.8698, 0.1648, 0.7951], ["O", 0.0117, 0.4966, 0.6433], ["Tb", 0.5695, 0.9654, 0.7322], ["Tb", 0.5782, 0.6759, 0.7394], ["O", 0.6197, 0.3746, 0.6788], ["Tb", 0.3541, 0.5776, 0.6751], ["O", 0.4712, 0.0541, 0.702], ["O", 0.2171, 0.6167, 0.8093], ["O", 0.1971, 0.6323, 0.6917], ["Tb", 0.4003, 0.3086, 0.6728], ["Tb", 0.2656, 0.7428, 0.9381], ["Tb", 0.6852, 0.6291, 0.674], ["O", 0.1074, 0.0532, 0.7519], ["La", 0.5796, 0.6865, 0.9277], ["O", 0.7992, 0.9971, 0.8487], ["O", 0.3668, 0.5603, 0.7579], ["O", 0.0631, 0.0526, 0.9002], ["Tb", 0.2808, 0.3336, 0.7399], ["Tb", 0.0575, 0.3846, 0.8053], ["O", 0.1596, 0.0866, 0.8475], ["O", 0.015, 0.7156, 0.7628], ["O", 0.2414, 0.1523, 0.701], ["O", 0.8948, 0.444, 0.8928], ["Tb", 0.1138, 0.9876, 0.6703], ["O", 0.6227, 0.1556, 0.844], ["O", 0.1401, 0.8241, 0.9603], ["O", 0.1325, 0.7434, 0.9021], ["O", 0.4496, 0.4883, 0.7058], ["O", 0.1604, 0.8292, 0.6467], ["O", 0.213, 0.3157, 0.7918], ["O", 0.7667, 0.1301, 0.9033], ["Tb", 0.9032, 0.3418, 0.9336], ["O", 0.3605, 0.7179, 0.6423], ["O", 0.3532, 0.8669, 0.7517], ["O", 0.5423, 0.8852, 0.8072], ["O", 0.5166, 0.7803, 0.702], ["La", 0.392, 0.1141, 0.8509], ["O", 0.0807, 0.381, 0.8552], ["Tb", 0.9968, 0.6269, 0.6753], ["Tb", 0.5821, 0.0565, 0.932], ["La", 0.8577, 0.6343, 0.7992], ["O", 0.6969, 0.4232, 0.7832], ["O", 0.7436, 0.6312, 0.7233], ["Tb", 0.146, 0.0873, 0.799], ["O", 0.1098, 0.3339, 0.7145], ["O", 0.686, 0.8641, 0.9592], ["O", 0.6659, 0.7914, 0.6442], ["O", 0.9874, 0.0446, 0.6432], ["O", 0.3233, 0.8636, 0.8494], ["O", 0.318, 0.0439, 0.8006], ["O", 0.6724, 0.3007, 0.9571], ["La", 0.0899, 0.626, 0.8586], ["Tb", 0.634, 0.5432, 0.8603], ["O", 0.7622, 0.1074, 0.7009], ["Tb", 0.0082, 0.3384, 0.673], ["Tb", 0.7553, 0.9207, 0.7989], ["O", 0.0658, 0.2894, 0.9243], ["O", 0.8453, 0.6456, 0.6454]]}, "definitions": "The barrier for holes is the channel's valence edge less the insulator's, and that for electrons is the insulator's conduction edge less the channel's. By our own rule, the glass's valence edge passes over one filled level for every 20 anions, which in oxides usually puts it 0.2 to 0.7 eV under the highest, and with nitrogen can put it further. Its conduction edge passes over up to as many empty levels that are spread over fewer than ten atoms.", "run_times": ["r²SCAN and HSE06 on the channel's crystal in our DFT code (4 atoms): 11 s on 16 vCPUs (Intel Xeon).", "melt, quench and vibrations of the glass with PET-MAD, 6 runs (100 atoms): 1,572 to 2,591 s each on 4 vCPUs (AMD EPYC).", "r²SCAN relaxation of the glass in our DFT code, 6 runs (100 atoms): 212 to 774 s each on 16 vCPUs (AMD EPYC, Intel Xeon).", "levels of the glass in our DFT code, once with HSE06 and twice with dielectric-dependent PBE0, 6 runs (100 atoms): 297 to 565 s each on 16 vCPUs (AMD EPYC, Intel Xeon).", "melt and quench of the insulator on the channel with PET-MAD, 10 runs (277 atoms): 703 to 4,373 s each on 16 vCPUs (AMD EPYC, Intel Xeon).", "r²SCAN relaxation of the stack in our DFT code, 10 runs (367 atoms): 585 to 1,460 s each on 16 vCPUs (AMD EPYC, Intel Xeon)."]}